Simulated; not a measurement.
{"formula": "PdCd", "space_group": "P4/mmm", "property": "Seebeck coefficient against doping and temperature", "of": {"carriers": "holes"}, "method": {"name": "Boltzmann equation at a constant relaxation time, on HSE06's bands with spin–orbit coupling, as our own script fitted them to its levels and r²SCAN's", "program": "The DFT code and BoltzTraP2 26.3.1", "known_error": "In our tests on five undoped semimetals at 300 K, it had the wrong sign in two, and missed the measured coefficients by 8 to 79 μV/K, while it gave another, Fe₂VAl, a false gap of about 1 eV. In later tests with the DFT code on ScAs and WSi₂, whose bands overlap by over 1 eV, it had the right signs, and missed their small coefficients by up to 7 μV/K. Our only test on a doped crystal whose bands overlap by over 0.1 eV in r²SCAN was Cu₃SbSe₄, which is really a semiconductor, and there it missed measured coefficients by up to 370 μV/K."}, "notes": ["Each mass is that of one parabolic band with as many holes and the same conductivity or Seebeck coefficient. Those are of the holes alone, and count the undoped crystal's own among them. The Seebeck mass is null where no such band was found.", "The values without an axis are for grains of all orientations side by side.", "While one sign of carrier conducts, the coefficient depends on how the relaxation time changes with energy, and not on its length. The second set of values has scattering in proportion to the density of states, which in doped crystals missed measurements by more, nearly always falling short, and sometimes had the wrong sign. Among undoped semimetals it had the measured sign in CoSi, NbP, NbAs, TaAs and ScAs, but on r²SCAN's bands not in Fe₂VAl.", "Doping only moves the Fermi level in the static crystal's bands, which is crude at 10²¹ per cm³. Phonon drag and polarons are left out, and whether the crystal can be so doped or so heated isn't calculated."], "caution": "Some of these results are doubtful; see the notes after them.", "values": {"seebeck_coefficient_microvolt_per_K": null}, "structure": {"cell": {"a": 3.031, "c": 3.679}, "sites": [["Pd", "1a", 0, 0, 0], ["Cd", "1d", 0.5, 0.5, 0.5]], "relaxed_in": "r²SCAN", "starting_structure": "a measured one from the Crystallography Open Database"}, "ground_state": {"method": "r²SCAN", "program": "dft", "energy_above_hull_meV_per_atom": 0, "magnetic_order": "none"}, "notes_on_the_results": {"notes": ["The fit to HSE06's levels misses by more than our check allows. The interpolation misses further points by about 34 meV and puts a band edge 142 meV beyond every calculated level, which is more than our check allows. So the figures are only a guide, and aren't counted as this crystal's values.", "The bands are r²SCAN's, corrected by a fit to HSE06's own levels at 64 k-points. Near the edges the fit misses a point that is left out of it by about 52 meV, on average.", "The bands have an overlap of 7.12 eV, against an overlap of 5.94 eV in r²SCAN with spin–orbit coupling. A narrow gap or an overlap can change much with the method, and these results with it.", "Within 0.3 eV of their top, the valence bands have maxima at a point near k = (0.5, 0.5, 0.45) (2 valleys). Here k is in the reciprocal axes of the conventional cell. Valleys with a barrier of under 15 meV between them count as one.", "BoltzTraP2 interpolated the bands from 646 k-points that symmetry leaves distinct, and misses further points in and around the overlap by about 34 meV.", "If the real crystal has a gap, even HSE06 may leave it too narrow or closed, since the structure was relaxed without one, which can move the bonds that set it.", "The undoped crystal's own electrons and holes change the coefficient by 10 μV/K or more up to 10²⁰ per cm³ at 300 K, up to 10²¹ at 600 K and up to 10²¹ at 900 K, and the second set's often at heavier doping and lower temperature too. Those values, of which some even have their sign reversed, hang on the overlap, and on giving electrons and holes the same relaxation time.", "The undoped values hang on the overlap, and the coefficient above all on the assumption that electrons and holes have the same relaxation time. At 300, 600 and 900 K the two sets disagree even in its sign, so the bands alone don't settle it.", "No doping that was calculated gives the coefficient the carriers' own sign, so they have no power factor."]}, "run_times": {"this_property": ["r²SCAN+SOC single point with band energies, 6 runs (2 atoms, 1,536 k-points): from 15 s (bands at 32 k-points) to 30 s (bands at 112 k-points) on 4 vCPUs (Intel Xeon), summing to 2.4 min.", "Gaussian-process model of a hybrid's correction to the bands, 4 runs: 1 s each on 4 vCPUs (AMD EPYC), summing to 4 s.", "HSE06+SOC single point with band energies, 2 runs (2 atoms, 216 k-points, light settings): 12 s (bands at 4 k-points) and 24 s (bands at 28 k-points) on 16 vCPUs (AMD EPYC).", "BoltzTraP2, band interpolation and Boltzmann transport (2 atoms, 8 bands, 646 irreducible k-points): 15 s on 4 vCPUs (AMD EPYC).", "BoltzTraP2, band interpolation and search for valleys (2 atoms, 8 bands, 646 irreducible k-points): 8 s on 4 vCPUs (AMD EPYC).", "Together these used 21 vCPU-minutes."]}}